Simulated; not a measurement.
{"formula": "Ce8Sb2S15", "space_group": "I4_1cd", "property": "a calculation that gave no result", "of": "relaxed structure and ground state", "method": {"name": "PBE0", "program": "dft", "in_general": "The crystal is relaxed with density functional theory in a plane-wave PAW code, using PBE0, a hybrid functional with a quarter of exact exchange, with spin. DFT starts from a learned potential's guess (PET-MAD or PET-OMat) where that lies near the starting structure, and from the starting structure too where the guess goes far. A few collinear magnetic orders are tried wherever a moment survives, and the relaxation keeps the starting symmetry unless such an order lowers it. All this is at 0 K, for perfectly ordered crystals, without zero-point energy, spin–orbit coupling, a Hubbard U or long-range dispersion forces. Here r²SCAN relaxes each crystal first and searches its magnetic orders. PBE0 then relaxes it again on a coarser k-mesh, and its energy is corrected to the usual mesh by the change that r²SCAN shows between the two. In HSE06, where we tested it, that leaves an error of about 2 meV per atom in an insulator, and up to 20 in a metal. Where both functionals give a crystal no moments and a gap of over 0.15 eV, and r²SCAN shows that the coarser mesh displaces its structure, that is corrected in the same way."}, "notes": ["Its times may leave out other runs that it had begun."], "structure": {"relaxed_in": null, "starting_structure": "a measured one from the Crystallography Open Database", "before_relaxation": {"space_group": "I4_1cd", "cell": {"a": 15.787, "c": 19.799}, "sites": [["Ce", "16b", 0.0189, 0.1498, 0], ["Ce", "16b", 0.0196, 0.3455, 0.8804], ["Ce", "16b", 0.1383, 0.2067, 0.248], ["Ce", "16b", 0.1424, 0.3506, 0.0671], ["Sb", "16b", 0.1028, 0.2844, 0.6651], ["S", "8a", 0, 0, 0.0689], ["S", "16b", 0.0235, 0.1714, 0.3612], ["S", "16b", 0.0267, 0.3267, 0.5164], ["S", "16b", 0.0367, 0.3487, 0.1914], ["S", "16b", 0.038, 0.1475, 0.6945], ["S", "16b", 0.1569, 0.1666, 0.1011], ["S", "16b", 0.1589, 0.2464, 0.9411], ["S", "16b", 0.1606, 0.3267, 0.7778]]}}, "notes_on_the_results": {"notes": ["The electrons did not reach self-consistency."]}, "run_times": {"this_calculation": ["The learned potential PET-MAD, first guess at the structure, which DFT may not use (100 atoms): 19 s on 4 vCPUs (AMD EPYC).", "r²SCAN single point, with its SCF unconverged, 134 runs (100 atoms, spin-polarised): from 13 min (2×2×2 k-mesh, light settings) to 3.6 h (32 k-points) on 16 vCPUs, summing to 127 h.", "r²SCAN single point, 44 runs (100 atoms, spin-polarised): from 1.8 h to 9.6 h (both of those: 2×2×2 k-mesh, light settings) on 32 vCPUs, summing to 171 h.", "r²SCAN single point (100 atoms, 2×2×2 k-mesh, light settings): 9.2 min on 16 vCPUs (Intel Xeon).", "r²SCAN relaxation, with its SCF unconverged (100 atoms, 2×2×2 k-mesh, spin-polarised): 26 min on 16 vCPUs (AMD EPYC).", "r²SCAN relaxation (100 atoms, 2×2×2 k-mesh, spin-polarised, 8 steps): 3.6 h on 32 vCPUs (AMD EPYC).", "r²SCAN single point, out of memory, 47 runs (100 atoms, 2×2×2 k-mesh, spin-polarised, light settings): 2 to 4 s each on 32 vCPUs, summing to 2.3 min.", "PBE0 single point, with its SCF unconverged, 8 runs (100 atoms, 1 k-point, spin-polarised): 3.3 to 32 min each on 32 vCPUs, summing to 2.0 h.", "PBEsol+U single point, with its SCF unconverged, 5 runs (100 atoms, 1 k-point, spin-polarised): 31 min to 1.8 h each on 16 vCPUs (Intel Xeon), summing to 5.1 h.", "PBEsol+U single point, stopped by an error (100 atoms, 1 k-point, spin-polarised): 76 min on 16 vCPUs (Intel Xeon).", "Together these used 7807 vCPU-hours."]}}